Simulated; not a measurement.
{"formula": "Gd11Ni4In9", "space_group": "Cmmm", "property": "Bader charges", "method": {"name": "r²SCAN, with Bader's analysis of the density", "program": "our DFT code", "known_error": "In our tests on over 100 crystals, our DFT code's and VASP's mean charges of an element differed by 0.01 e in the median, and by about 0.3 e at most, in perchlorates, where our DFT code's match a calculation with all the electrons."}, "notes": ["Sites are numbered by element in the order of the structure's list, and are given only where an element's atoms differ by 0.05 e or more.", "A Bader charge is not an oxidation state: in a salt it's usually smaller, and in an alloy it also counts how the atoms share the space.", "Our own script averages the atoms' charges, and gives any maximum of the density on a bond between two like atoms of a non-metal or metalloid to those atoms.", "Electrons between the atoms, as in an electride, count as an atom's unless the density has a maximum there.", "The remaining notes are on the crystal's structure and ground state.", "r²SCAN can choose the wrong magnetic order in a metal."], "caution": "The crystal's structure or ground state is in some doubt; see the notes after the results.", "values": {"mean_charges_e": {"Gd": 1.27, "Ni": -1.23, "In": -1.0}, "charges_of_unlike_sites_e": {"Gd1": 1.13, "Gd2": 1.39, "Gd3": 1.14, "Gd4": 1.39, "Gd5": 1.25, "In1": -0.87, "In2": -1.02, "In3": -1.02}, "mean_basin_volumes_Å3": {"Gd": 20.0, "Ni": 20.8, "In": 30.7}}, "structure": {"cell": {"a": 14.54, "b": 21.809, "c": 3.657}, "sites": [["Gd", "2a", 0, 0, 0], ["Gd", "4g", 0.3142, 0, 0], ["Gd", "4i", 0, 0.158, 0], ["Gd", "4i", 0, 0.3753, 0], ["Gd", "8p", 0.246, 0.1695, 0], ["Ni", "8q", 0.1529, 0.3981, 0.5], ["In", "2c", 0.5, 0, 0.5], ["In", "8q", 0.103, 0.2648, 0.5], ["In", "8q", 0.1512, 0.0698, 0.5]], "relaxed_in": "r²SCAN", "starting_structure": "a calculated one from the Materials Project"}, "ground_state": {"method": "r²SCAN", "program": "our DFT code", "energy_above_hull_meV_per_atom": 0, "magnetic_order": "ferrimagnetic", "kind_of_order_is_decided_in_this_method": false}, "notes_on_the_results": {"notes": ["The remaining notes are on the crystal's structure and ground state.", "The magnetic order is undecided, since the lowest states are too close to rank with confidence."]}, "run_times": {"this_property": ["Our DFT code, r²SCAN single point with Bader charges (24 atoms, 168 k-points, spin-polarised): 99 s on 16 vCPUs (AMD EPYC)."]}}